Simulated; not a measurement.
{"formula": "Ba3Rh2O9", "space_group": "R-3c", "property": "relaxed structure and formation energy", "method": {"name": "r²SCAN", "program": "dft", "known_error": "On oxides and halides in our tests, it missed measured formation enthalpies by 0.07 eV per atom and volumes by 1% on average. Its competing phases and elements may have used any of our builds. Put on one zero, their energies agreed within 0.13 meV per atom in nine of ten, but about one magnetic run in fifty ended in another state."}, "notes": ["A learned potential took the relaxation's first steps, and DFT finished it. No distortion of lower symmetry was looked for, except any that an order of spins or orbitals brings, so the crystal may be unstable against one.", "The hull is built from a list of measured and predicted phases of these elements, in the same method. Most of those were relaxed by a learned potential and then loosely by DFT, which in a few left the potential's cell as it was.", "In our tests the cohesive energies of 22 transition metals missed by 0.4 eV per atom on average, and a compound carries its elements' errors in proportion.", "A label such as O1 counts that element's sites, in the structure's order.", "The formation energy is relative to bcc Ba, fcc Rh and O₂ molecules.", "Our list of phases has no other structure of this formula, so none was compared.", "The calculation leaves out spin–orbit coupling, which is strong on Rh, and can change or remove the moments, and with them the order and any gap.", "r²SCAN can choose the wrong magnetic order, or give one to a crystal that really has none."], "caution": "Some of these results are doubtful; see the notes after them.", "structure": {"cell": {"a": 10.002, "c": 13.884}, "sites": [["Ba", "18e", 0.3337, 0, 0.25], ["Rh", "12c", 0, 0, 0.1494], ["O", "18e", 0.851, 0, 0.25], ["O", "36f", 0.0007, 0.1625, 0.4132]], "relaxed_in": "r²SCAN", "before_relaxation": {"source": "a calculated one from the Alexandria database", "space_group": "R-3c", "cell": {"a": 10.146, "c": 14.184}, "sites": [["Ba", "18e", 0.3342, 0, 0.25], ["Rh", "12c", 0, 0, 0.1508], ["O", "18e", 0.8494, 0, 0.25], ["O", "36f", 0.001, 0.1645, 0.4113]]}}, "values": {"formation_energy_eV_per_atom": -1.796, "energy_above_hull_meV_per_atom": 0, "cohesive_energy_eV_per_atom": 4.84, "band_gap_eV": 1.06, "gap_is_direct": true, "least_direct_gap_eV": 1.06, "density_g_per_cm3": 6.31, "volume_Å3_per_atom": 14.32, "magnetic_order": "antiferromagnetic", "kind_of_order_is_decided_in_this_method": true, "net_moment_μB_per_formula_unit": 0.0, "dimensions_of_bonding": 3, "is_polar": false, "nearest_neighbours_Å": {"Rh–O": 1.84, "Ba–O": 2.84}, "neighbours": {"Ba": "12 O at 2.84 to 2.96 Å [BaO₁₂ anticuboctahedron]", "Rh": "6 O (3 at 1.84 and 3 at 2.04 Å) [RhO₆ octahedron, uneven bonds, angles 78 to 100°]", "O1": "2 Rh at 2.04 Å (86° apart) and 4 Ba (2 at 2.90 and 2 at 2.96 Å)", "O2": "1 Rh at 1.84 Å and 4 Ba at 2.84 to 2.92 Å"}, "shortest_distances_of_other_pairs_Å": {"Rh–Rh": 2.79, "Ba–Rh": 3.46}, "lowest_mixture_of_other_formulas": [{"formula": "Ba9Rh8O27", "space_group": "P1", "share_of_atoms": 0.786, "formation_energy_eV_per_atom": -1.837, "structure_is_from": "the Materials Project"}, {"formula": "BaO2", "space_group": "I4/mmm", "share_of_atoms": 0.161, "formation_energy_eV_per_atom": -2.087, "structure_is_from": "the Materials Project"}, {"formula": "O2", "space_group": "C2/m", "share_of_atoms": 0.054, "formation_energy_eV_per_atom": -0.028, "structure_is_from": "the Materials Project"}], "energy_above_that_mixture_meV_per_atom": -16}, "notes_on_the_results": {"notes": ["Through its 12 O, Ba shares faces with 8 Ba and 4 Rh, and corners with 6 Ba and 4 Rh. Through its 6 O, Rh shares faces with 6 Ba and 1 Rh, and corners with 6 Ba.", "The band gap is direct, at the zone-boundary point k = (0, 0.5, 1). The valence bands are as high at a point near k = (0.33, 0.33, 0), to within 0.01 eV. Here k is in the reciprocal axes of the conventional cell.", "Without a U, the gap in r²SCAN of a compound with moments on an open d shell can be several times too narrow."]}, "run_times": {"relaxation_and_ground_state": ["The learned potential PET-MAD, first guess at the structure, which DFT may not use (28 atoms): 9 s on 4 vCPUs (AMD EPYC).", "r²SCAN single point, 2 runs (28 atoms): 16 s (54 k-points, light settings) and 29 s (32 k-points, spin-polarised) on 4 vCPUs (AMD EPYC).", "r²SCAN single point, 14 runs (spin-polarised): from 9 s (28 atoms, 54 k-points, light settings) to 24 s (56 atoms, 32 k-points, light settings) on 16 vCPUs (AMD EPYC), summing to 3.8 min.", "r²SCAN relaxation, 2 runs (28 atoms, spin-polarised): 17 s (3×3×3 k-mesh, 6 steps) and 25 s (54 k-points, 7 steps) on 16 vCPUs (AMD EPYC).", "r²SCAN single point with band energies, 3 runs (28 atoms, 108 k-points, spin-polarised): from 19 s (bands at 14 k-points) to 31 s (bands at 24 k-points) on 16 vCPUs (AMD EPYC), summing to 76 s.", "Together these used 96 vCPU-minutes."]}}